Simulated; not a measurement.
{"material": "amorphous SiO₂/largely crystalline HfO₂ with an oxide layer of 75% Sr and 25% Lu", "family": "dipole layers between amorphous silica and largely crystalline hafnia", "design": {"dopant": "Sr", "codopant": "Lu", "share": 25}, "added_cations_1e14_per_cm2": {"Lu": 1.81, "Sr": 5.44}, "method": "Learned potentials made this structure. NEP89 quenched the two films, and PET-MAD relaxed them, and then, with every mass set to 25 u, melted the middle of the stack at 5000 K, held it at 3200 K for 4.5 ps, cooled it to 1400 K in 9 ps and then to 100 K, and relaxed it. r²SCAN at 500 eV (PAW, Γ point, dipole correction) then relaxed it for up to 12 steps, towards 0.12 eV/Å. Atoms tagged 0 stayed where the potentials put them, and those tagged 2 moved as one body. The undoped stacks' and crystalline oxides' values were calculated beforehand in the DFT code, with the same PAW files. A threshold shift is the vacuum step of a blank, which is the same stack with a layer of HfO₂, less this stack's.", "check_against_measurements": "This method missed its check: for six elements, differences between mean shifts were 0.32 V off, where 0.25 was allowed and predicting no change gives 0.44. That supports a large change's direction, and not its size. The other quantities are unchecked. No measured shift was compared for Lu. Measured with Sr alone, in other stacks: the most negative of five caps of unknown dose (Kirsch et al., Applied Physics Letters, 2008), whose shifts were 0.25 to 0.6 V in size (Sivasubramani et al., VLSI Symposium 2007).", "limits": "There is no silicon channel, gate metal or fixed charge, and the layer was put at the interface by hand. The potentials have no explicit long-range electrostatics. PET-MAD's energies favour large dipoles more than r²SCAN's do, so it probably exaggerates differences between layers. The slab's free faces can set its gap. The melt's height is fixed by an assumed volume for each oxide, which the added thickness mostly repeats.", "note": "This is one small glass. Its step scatters from glass to glass by 0.6 to 1.2 V, depending on the layer, so only the mean of many is a prediction. A state's shares are as the DFT code divides it among the atoms, and another division would give other shares.", "zero_of_the_shifts": "The blank only adds HfO₂ to HfO₂, which should shift nothing, yet its vacuum step lies 0.26 ± 0.05 V from that of the stack with no layer, for an unknown cause. So the zero of these shifts is unsure by about that much, and those from the blank were mostly more negative than the measured ones.", "threshold_shift_of_all_cells_V": {"mean": -1.041, "standard_error": 0.085, "cells": 128, "mean_from_the_stack_with_no_layer": -0.776}, "r2SCAN": {"vacuum_step_hafnia_less_silica_eV": -0.076, "slab_gap_eV": 3.985, "highest_filled_state_shares": {"Si": 0.0, "O": 0.95, "Hf": 0.05, "Lu": 0.0, "Sr": 0.0}, "lowest_empty_state_shares": {"Si": 0.09, "O": 0.64, "Hf": 0.02, "Lu": 0.11, "Sr": 0.14}, "threshold_shift_V": -1.342, "largest_force_left_eV_per_angstrom": 0.112, "dopants": {"Lu": {"effective_coordination_number": 3.98, "oxygen_bond_angstrom": 2.085, "share_of_its_oxygens_on_Si": 0.57, "share_of_its_oxygens_on_Hf": 0.43}, "Sr": {"effective_coordination_number": 4.85, "oxygen_bond_angstrom": 2.49, "share_of_its_oxygens_on_Si": 0.65, "share_of_its_oxygens_on_Hf": 0.43}}, "Si_O_Si_bridges": 41, "oxygens_on_one_Si": 14, "O_O_bonds": 0}, "structure_from_the_learned_potentials": {"cell_angstrom": [10.5, 10.5, 29.0], "elements": "Si O O Si Si Si Si O O Si Si O Si O O O O O O Si O O Si O O O O Si O Si O Si O O O O O O Si O O O Si O Si O Si Si O Si O Si Si O O Si O O O O O O O Si O Si O O O O O O O O O Hf Hf Hf O O O Hf O Hf O Hf O Hf Hf Hf O O O Hf O O Hf Hf O O Hf Hf O O O Hf O O Hf O O Hf O O O O O Hf Hf O O Hf O O Hf O O Hf Hf O O O O O O O O O O O Hf O O O O Lu Sr O Sr O O Sr O O O Lu Sr O Sr Sr O", "tags": "00011000001101010111011001100101111101110100111110001101111001001010101012121222221222212211211211212121112211121121212211221222211121121121112211111111111111111", "positions_angstrom": [[0.76, 0.581, 5.864], [4.452, 4.374, 8.03], [8.65, 3.185, 6.753], [2.151, 3.505, 11.847], [10.087, 4.644, 10.516], [4.683, 7.5, 6.563], [5.706, 1.906, 5.956], [0.191, 9.733, 6.57], [2.17, 0.05, 5.211], [8.631, 1.666, 6.164], [6.112, 6.889, 10.488], [4.478, 7.156, 10.306], [9.533, 9.768, 7.713], [5.736, 5.358, 16.352], [4.379, 6.017, 5.95], [8.697, 4.739, 11.381], [1.183, 1.844, 6.789], [0.659, 3.555, 11.118], [5.745, 8.257, 16.295], [7.201, 1.845, 12.02], [5.341, 3.475, 5.692], [5.434, 10.059, 9.533], [5.68, 6.785, 15.514], [3.704, 10.429, 7.466], [3.813, 7.754, 7.919], [3.702, 10.137, 11.774], [0.294, 6.057, 10.893], [9.352, 4.511, 7.357], [2.787, 3.875, 6.053], [10.356, 3.329, 16.398], [4.206, 8.718, 5.573], [7.209, 4.137, 11.369], [10.27, 9.776, 9.131], [6.979, 6.761, 14.508], [6.783, 3.356, 12.786], [5.903, 0.877, 11.917], [7.197, 1.58, 5.414], [6.603, 7.868, 11.62], [3.177, 4.384, 9.126], [6.126, 5.31, 11.062], [8.646, 0.603, 7.406], [3.299, 4.082, 10.731], [1.56, 3.396, 7.0], [2.054, 3.38, 8.546], [3.169, 7.35, 9.305], [2.387, 4.328, 13.196], [0.388, 7.1, 12.175], [2.291, 0.398, 12.196], [2.022, 8.373, 9.794], [7.62, 7.162, 7.712], [9.89, 1.242, 5.171], [4.726, 0.668, 8.496], [4.811, 0.37, 10.854], [2.558, 1.982, 12.158], [8.622, 8.436, 7.709], [0.739, 9.282, 10.302], [7.044, 6.842, 9.184], [4.124, 1.475, 9.803], [4.215, 6.685, 14.793], [9.582, 4.357, 8.953], [0.354, 4.46, 6.721], [9.746, 6.871, 13.306], [4.675, 0.869, 5.236], [4.265, 4.461, 6.405], [10.355, 8.495, 11.425], [3.661, 10.243, 5.841], [2.536, 5.881, 9.111], [8.454, 5.859, 7.128], [1.848, 7.3, 12.788], [5.608, 1.663, 7.573], [7.273, 2.699, 10.575], [6.298, 7.531, 6.825], [2.334, 8.565, 19.786], [6.545, 1.564, 23.827], [10.066, 6.785, 18.23], [5.107, 1.563, 22.301], [6.001, 1.696, 18.289], [10.362, 5.058, 22.297], [6.219, 10.312, 22.014], [8.99, 5.057, 23.765], [3.693, 6.818, 21.822], [10.357, 1.563, 22.298], [10.071, 4.997, 20.142], [5.104, 8.564, 22.307], [3.691, 10.316, 21.819], [7.692, 10.312, 23.399], [8.951, 3.303, 21.814], [3.392, 6.822, 19.732], [7.695, 6.811, 23.4], [7.696, 3.308, 23.397], [7.559, 1.494, 19.646], [0.609, 4.792, 16.361], [3.734, 8.568, 23.779], [0.885, 5.122, 18.575], [1.748, 10.434, 13.61], [8.945, 6.813, 21.815], [3.495, 10.308, 19.655], [8.733, 10.25, 19.638], [1.293, 8.563, 23.826], [10.08, 8.563, 20.101], [2.442, 6.813, 23.404], [8.631, 3.286, 19.664], [6.228, 3.311, 22.006], [4.706, 3.366, 18.09], [10.091, 1.622, 20.088], [3.438, 3.32, 19.726], [0.979, 3.311, 22.006], [6.551, 5.059, 23.827], [0.947, 1.465, 18.421], [2.342, 1.537, 19.913], [7.249, 3.428, 18.033], [2.444, 3.311, 23.4], [9.934, 3.333, 18.039], [4.964, 10.296, 18.231], [0.971, 6.813, 22.013], [4.827, 8.587, 20.194], [0.969, 10.314, 22.013], [8.691, 6.825, 19.717], [2.44, 10.314, 23.403], [8.986, 8.563, 23.77], [4.849, 4.997, 20.155], [6.075, 8.473, 18.549], [3.735, 1.563, 23.776], [3.7, 3.309, 21.818], [6.089, 5.117, 18.489], [6.22, 6.814, 22.016], [1.298, 5.06, 23.826], [10.356, 8.564, 22.299], [5.111, 5.06, 22.302], [2.303, 5.086, 20.061], [2.032, 3.405, 18.198], [7.536, 8.552, 19.99], [8.942, 10.314, 21.812], [7.357, 6.796, 18.113], [4.845, 1.632, 20.098], [6.546, 8.562, 23.829], [7.567, 5.05, 19.954], [0.707, 8.426, 16.293], [1.293, 1.566, 23.828], [2.155, 10.345, 18.027], [0.871, 8.597, 18.257], [2.125, 6.65, 18.045], [3.739, 5.062, 23.771], [8.985, 1.558, 23.772], [9.211, 3.169, 15.322], [8.021, 8.047, 13.137], [6.957, 3.511, 15.288], [1.274, 0.13, 10.97], [2.53, 8.571, 14.879], [7.501, 9.947, 17.885], [8.408, 1.163, 12.723], [3.075, 4.586, 16.014], [6.182, 1.473, 16.25], [4.813, 6.818, 18.347], [0.778, 1.985, 16.347], [6.868, 10.042, 15.935], [3.849, 6.041, 12.505], [10.136, 10.338, 18.198], [9.505, 6.833, 15.845], [10.074, 0.772, 14.399], [8.359, 9.434, 14.654]]}, "structure_after_r2SCAN": {"cell_angstrom": [10.5, 10.5, 29.0], "elements": "Si O O Si Si Si Si O O Si Si O Si O O O O O O Si O O Si O O O O Si O Si O Si O O O O O O Si O O O Si O Si O Si Si O Si O Si Si O O Si O O O O O O O Si O Si O O O O O O O O O Hf Hf Hf O O O Hf O Hf O Hf O Hf Hf Hf O O O Hf O O Hf Hf O O Hf Hf O O O Hf O O Hf O O Hf O O O O O Hf Hf O O Hf O O Hf O O Hf Hf O O O O O O O O O O O Hf O O O O Lu Sr O Sr O O Sr O O O Lu Sr O Sr Sr O", "tags": "00011000001101010111011001100101111101110100111110001101111001001010101012121222221222212211211211212121112211121121212211221222211121121121112211111111111111111", "positions_angstrom": [[0.76, 0.581, 5.864], [4.452, 4.374, 8.03], [8.65, 3.185, 6.753], [2.147, 3.432, 11.816], [10.101, 4.606, 10.506], [4.683, 7.5, 6.563], [5.706, 1.906, 5.956], [0.191, 9.733, 6.57], [2.17, 0.05, 5.211], [8.631, 1.666, 6.164], [6.083, 6.924, 10.459], [4.45, 7.144, 10.278], [9.533, 9.768, 7.713], [5.731, 5.186, 16.114], [4.379, 6.017, 5.95], [8.699, 4.743, 11.34], [1.183, 1.844, 6.789], [0.655, 3.49, 11.091], [5.641, 8.086, 16.125], [7.262, 1.857, 11.792], [5.341, 3.475, 5.692], [5.465, 10.052, 9.489], [5.626, 6.631, 15.33], [3.704, 10.429, 7.466], [3.813, 7.754, 7.919], [3.762, 10.089, 11.762], [0.351, 5.998, 10.861], [9.352, 4.511, 7.357], [2.787, 3.875, 6.053], [10.256, 3.114, 16.183], [4.206, 8.718, 5.573], [7.201, 4.168, 11.298], [10.27, 9.806, 9.126], [6.907, 6.711, 14.303], [6.839, 3.301, 12.669], [5.959, 0.889, 11.829], [7.197, 1.58, 5.414], [6.554, 7.988, 11.512], [3.179, 4.374, 9.122], [6.125, 5.369, 11.08], [8.646, 0.603, 7.406], [3.3, 4.045, 10.715], [1.56, 3.396, 7.0], [2.054, 3.38, 8.546], [3.145, 7.335, 9.285], [2.364, 4.26, 13.164], [0.394, 7.056, 12.131], [2.346, 0.33, 12.202], [1.987, 8.348, 9.75], [7.62, 7.162, 7.712], [9.89, 1.242, 5.171], [4.726, 0.668, 8.496], [4.844, 0.334, 10.828], [2.59, 1.921, 12.124], [8.622, 8.436, 7.709], [0.72, 9.254, 10.29], [7.03, 6.821, 9.166], [4.108, 1.439, 9.802], [4.136, 6.552, 14.674], [9.582, 4.357, 8.953], [0.354, 4.46, 6.721], [9.746, 6.773, 13.227], [4.675, 0.869, 5.236], [4.265, 4.461, 6.405], [10.306, 8.427, 11.358], [3.661, 10.243, 5.841], [2.53, 5.864, 9.086], [8.454, 5.859, 7.128], [1.843, 7.32, 12.722], [5.608, 1.663, 7.573], [7.202, 2.795, 10.396], [6.298, 7.531, 6.825], [2.194, 8.328, 19.558], [6.391, 1.338, 23.595], [9.963, 6.545, 18.036], [4.953, 1.336, 22.069], [5.869, 1.481, 18.097], [10.208, 4.832, 22.065], [6.065, 10.085, 21.782], [8.836, 4.831, 23.533], [3.539, 6.592, 21.59], [10.203, 1.336, 22.066], [9.928, 4.757, 19.916], [4.951, 8.338, 22.075], [3.537, 10.09, 21.587], [7.538, 10.085, 23.167], [8.798, 3.076, 21.582], [3.275, 6.588, 19.498], [7.541, 6.584, 23.167], [7.542, 3.081, 23.165], [7.422, 1.277, 19.44], [0.508, 4.573, 16.147], [3.58, 8.342, 23.547], [0.773, 4.887, 18.378], [1.82, 10.368, 13.614], [8.791, 6.586, 21.582], [3.358, 10.071, 19.421], [8.602, 10.04, 19.42], [1.139, 8.337, 23.594], [9.936, 8.34, 19.869], [2.288, 6.586, 23.172], [8.508, 3.063, 19.439], [6.074, 3.085, 21.774], [4.596, 3.17, 17.855], [9.954, 1.406, 19.849], [3.31, 3.097, 19.495], [0.825, 3.084, 21.774], [6.397, 4.832, 23.595], [0.828, 1.229, 18.19], [2.21, 1.296, 19.675], [7.139, 3.2, 17.802], [2.29, 3.084, 23.168], [9.813, 3.115, 17.806], [4.847, 10.074, 18.02], [0.818, 6.586, 21.781], [4.677, 8.35, 19.959], [0.816, 10.087, 21.781], [8.56, 6.602, 19.497], [2.286, 10.087, 23.171], [8.832, 8.336, 23.537], [4.707, 4.781, 19.919], [5.96, 8.258, 18.348], [3.581, 1.337, 23.543], [3.546, 3.083, 21.586], [5.976, 4.898, 18.272], [6.066, 6.587, 21.783], [1.145, 4.834, 23.594], [10.202, 8.337, 22.067], [4.957, 4.834, 22.07], [2.165, 4.861, 19.857], [1.911, 3.175, 17.984], [7.4, 8.336, 19.786], [8.788, 10.087, 21.58], [7.253, 6.592, 17.89], [4.704, 1.416, 19.862], [6.392, 8.335, 23.597], [7.427, 4.829, 19.729], [0.563, 8.166, 16.105], [1.139, 1.34, 23.596], [2.045, 10.099, 17.769], [0.722, 8.367, 18.067], [2.03, 6.398, 17.808], [3.585, 4.835, 23.539], [8.831, 1.331, 23.54], [9.118, 2.978, 15.089], [8.028, 7.984, 12.983], [6.843, 3.266, 15.166], [1.296, 0.054, 11.004], [2.522, 8.524, 14.952], [7.396, 9.75, 17.684], [8.565, 1.183, 12.286], [2.97, 4.47, 15.817], [6.021, 1.255, 16.054], [4.705, 6.591, 18.108], [0.662, 1.764, 16.126], [6.758, 9.859, 15.739], [3.78, 6.009, 12.431], [10.021, 10.113, 17.985], [9.419, 6.523, 15.677], [10.026, 0.684, 14.108], [8.259, 9.471, 14.381]]}, "run_times": ["melt and quench of 2 cells with the learned potential PET-MAD, 64 runs (161 atoms): 2,335 to 5,266 s each on 4 vCPUs (AMD EPYC, Intel Xeon).", "r²SCAN relaxation, 128 runs (161 atoms): 110 to 1,275 s each on 16 vCPUs (AMD EPYC, Intel Xeon).", "HSE06 single point, 4 runs (161 atoms): 382 to 676 s each on 16 vCPUs (AMD EPYC)."]}